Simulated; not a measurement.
{"formula": "RbCl", "space_group": "Fm-3m", "property": "sound speeds, the Debye temperature, and rough estimates of the thermal conductivity", "method": {"name": "Christoffel's equation for sound, starting from the crystal as relaxed in vdW-DF-cx", "program": "VASP 6.6.1", "run_in": "vdW-DF-cx", "by_quantity": ["Debye temperature, longitudinal speed of sound, transverse speed of sound: vdW-DF-cx, from the elastic constants"], "in_general": "The elastic constants, from strained cells in the ground state's own method, give the speeds and the Debye temperature. Cahill's model gives the conductivity of a glass, and Slack's formula a rough one for the crystal, with no scattering calculated and the anharmonicity guessed from Poisson's ratio. In our test on 51 measured crystals, with r²SCAN's elastic constants, Slack's was typically off by a factor of 2.6, either way. The ground state's own program gives the stresses. Our own scripts fit the elastic constants to them, and apply the published formulas."}, "structure": {"cell": {"a": 6.589}, "sites": [["Rb", "4a", 0, 0, 0], ["Cl", "4b", 0.5, 0.5, 0.5]], "relaxed_in": "vdW-DF-cx", "starting_structure": "a measured one from the Crystallography Open Database"}, "values": {"longitudinal_sound_speed_of_a_polycrystal_in_km/s": 3.05, "shear_sound_speed_of_a_polycrystal_in_km/s": 1.69, "Debye_mean_of_the_sound_speeds_in_km/s": 1.79, "highest_sound_speed_in_any_direction_in_km/s": 3.72, "lowest_sound_speed_in_any_direction_in_km/s": 1.26, "acoustic_impedance_of_a_polycrystal_in_MRayl": 8.6, "Debye_temperature_from_the_elastic_constants_in_K": 161, "least_lattice_thermal_conductivity_at_300_K_by_Cahill's_model_in_W/(m_K)": 0.32, "lattice_thermal_conductivity_at_300_K_by_Slack's_formula_in_W/(m_K)": 2.0}, "notes_on_the_results": {"notes": ["Sound, from the elastic constants by VASP's vdW-DF-cx: in a polycrystal 3.05 km/s lengthwise and 1.69 in shear, from a bulk modulus of 15.4 GPa, a shear modulus of 8.0 GPa and a density of 2.81 g/cm³. Its acoustic impedance is 8.6 MRayl.", "The three waves' speeds in km/s are 3.72, 1.26 and 1.26 along a. Over all directions they range from 1.26 to 3.72.", "Debye temperature: 161 K, from a mean speed of 1.79 km/s, which is over the single crystal's directions and weights the slowest waves most.", "Cahill's model gives 0.32 W/(m K) at 300 K for the conductivity that its lattice would have as a glass, which is roughly the least that it could have.", "Slack's formula gives 2 W/(m K) at 300 K, for 2 atoms in the primitive cell and a Grüneisen parameter of 1.65, which is only guessed from Poisson's ratio, 0.28. No scattering of phonons was calculated."]}, "run_times": {"this_calculation": ["The learned potential PET-OMat, finite-difference Hessian to precondition DFT's relaxation, 2 runs (2 atoms): 1 s each on 4 vCPUs (AMD EPYC).", "VASP, vdW-DF-cx relaxation in a fixed cell for the elastic constants, 2 runs (2 atoms, 7×7×7 k-mesh, 1 step): 25 s each on 16 vCPUs.", "Together these used 13 vCPU-minutes."]}}